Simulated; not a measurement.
{"formula": "Rb2ZrSi3O9", "space_group": "P6_3/m", "property": "refractive index and optical absorption", "method": {"name": "r²SCAN by independent particles, moved to HSE06's gap, without excitons, local fields, phonons or spin–orbit coupling", "program": "dft", "known_error": "In our tests on 54 crystals with direct gaps over 1.2 eV, it missed the refractive index measured below the gap by 3% on average, while Abbe numbers were about a quarter too high, and absorption near the edge was often only half the measured."}, "notes": ["The onsets share the error of HSE06's gap. In our tests on 19 crystals other than halides to which it gave over 6 eV, HSE06 missed the measured gap, mostly an edge of absorption, by 0.65 eV on average, and was usually too narrow.", "The remaining notes are on the crystal's structure and ground state.", "The gap in r²SCAN is typically 20 to 30% too narrow, by our tests."], "values": {"refractive_index_at_long_wavelengths": 1.64, "electronic_permittivity": 2.68, "refractive_index_at_589_nm": 1.65, "refractive_index_at_589_nm_by_polarisation": {"across c": 1.64, "along c": 1.67}, "birefringence_at_long_wavelengths": 0.026, "birefringence_at_589_nm": 0.028, "abbe_number": 61, "onset_of_direct_absorption_at_1_per_μm_eV": 6.97, "onset_above_band_gap_eV": 0.31, "onset_of_direct_absorption_at_10_per_μm_eV": 7.15, "direct_absorption_at_589_nm_per_μm": 0, "efficiency_of_an_ideal_solar_cell_0.5_μm_thick_by_direct_absorption_percent": 0.0}, "structure": {"cell": {"a": 7.065, "c": 10.265}, "sites": [["Rb", "4f", "1/3", "2/3", 0.0589], ["Zr", "2b", 0, 0, 0], ["Si", "6h", 0.3873, 0.1359, 0.25], ["O", "6h", 0.4948, 0.4035, 0.25], ["O", "12i", 0.034, 0.777, 0.6172]], "relaxed_in": "r²SCAN", "starting_structure": "a guess, made by putting other elements into another crystal's structure, and relaxing or resizing it with learned potentials"}, "ground_state": {"method": "r²SCAN", "program": "dft", "energy_above_hull_meV_per_atom": 0, "magnetic_order": "none"}, "notes_on_the_results": {"notes": ["Every transition is moved up by 1.13 eV, which makes the least direct gap 6.90 eV, as in HSE06. The band gap in HSE06 is 6.66 eV, and without phonons nothing is absorbed between the two.", "The transition across r²SCAN's least direct gap, at M, is forbidden or nearly so: its Kane energy 2|p|²/m is under 0.01 eV. The first transition at that point whose mean Kane energy is 1 eV or more lies 0.34 eV higher.", "Some polarisation reaches 1 per μm at 6.94 eV, and at 7.04 eV all of them do, a spread of 0.10 eV. By axis, it is first reached at 7.04 eV across c and 6.94 eV along c.", "Up to 14 eV, the mean ε₂, smoothed by 0.1 eV, has peaks of 2.3 at 7.9 eV and 3.2 at 10.8 eV."]}, "run_times": {"this_property": ["HSE06 single point with band energies (30 atoms, 18 k-points, bands at 2 k-points): 29 s on 16 vCPUs (Intel Xeon).", "r²SCAN single point with independent-particle optics (30 atoms, 48 k-points, 206 bands, k·p interpolation between the k-points): 2.5 min on 4 vCPUs (Intel Xeon).", "r²SCAN single point with independent-particle optics (30 atoms, 48 k-points, 1 k-point for the optics, 74 empty bands): 42 s on 4 vCPUs (Intel Xeon).", "Together these used 20 vCPU-minutes."]}}